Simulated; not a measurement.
{"formula": "CdIn4As4Se", "space_group": "R3m", "property": "Seebeck coefficient against doping and temperature", "of": {"carriers": "holes"}, "method": {"name": "Boltzmann equation at a constant relaxation time, on r²SCAN's bands with spin–orbit coupling and without rVV10", "program": "The DFT code and BoltzTraP2 26.3.1", "known_error": "In our tests on six undoped semimetals at 300 K, it had the wrong sign in four, and missed the measured coefficients by 9 to 177 μV/K. In later tests with the DFT code on ScAs and WSi₂, whose bands overlap by over 1 eV, it had the right signs, and missed their small coefficients by up to 7 μV/K. In our tests on 18 doped crystals with gaps under 1 eV in r²SCAN, it missed 76 measured coefficients by 24 μV/K in the median, and nine in ten by under 100. Our checks add no k-points between the lines that a note describes, so a value can occasionally be off by several times what they show, above all where many bands cross near an edge, as in a supercell."}, "notes": ["The undoped values hang on the gap, and the coefficient above all on the assumption that electrons and holes have the same relaxation time.", "Each mass is that of one parabolic band with as many holes and the same conductivity or Seebeck coefficient. Those are of the holes alone, and count the undoped crystal's own among them.", "The values without an axis are for grains of all orientations side by side.", "While one sign of carrier conducts, the coefficient depends on how the relaxation time changes with energy, and not on its length. The second set of values has scattering in proportion to the density of states, which in doped crystals missed measurements by more, nearly always falling short, and sometimes had the wrong sign.", "Doping only moves the Fermi level in the static crystal's bands, which is crude at 10²¹ per cm³. Phonon drag and polarons are left out, and whether the crystal can be so doped or so heated isn't calculated."], "caution": "Some of these results are doubtful; see the notes after them.", "values": {"net_doping_per_cm3": [1e+18, 1e+19, 1e+20, 1e+21], "seebeck_coefficient_microvolt_per_K": {"300 K": [149, 164, 73, 39], "600 K": [-81, 159, 145, 73], "900 K": [-93, 20, 198, 103]}, "seebeck_coefficient_with_scattering_by_density_of_states_microvolt_per_K": {"300 K": [-183, -90, 15, 15], "600 K": [-72, -152, -87, 25], "900 K": [-52, -91, -168, 26]}, "seebeck_coefficient_by_axis_microvolt_per_K": {"a": {"300 K": [181, 164, 71, 32], "600 K": [-55, 181, 140, 64], "900 K": [-74, 55, 191, 96]}, "c": {"300 K": [null, 140, 134, 68], "600 K": [-163, -66, 234, 111], "900 K": [-144, -122, 268, 134]}}, "conductivity_over_relaxation_time_1e18_per_ohm_m_s": {"300 K": [0.13, 0.71, 3.4, 28], "600 K": [0.59, 0.6, 3.3, 27], "900 K": [1.4, 1.0, 3.2, 27]}, "conductivity_over_relaxation_time_by_axis_1e18_per_ohm_m_s": {"a": {"300 K": [0.18, 1.0, 4.9, 34], "600 K": [0.67, 0.82, 4.7, 33], "900 K": [1.5, 1.3, 4.4, 33]}, "c": {"300 K": [null, 0.059, 0.41, 15], "600 K": [0.42, 0.16, 0.55, 15], "900 K": [1.1, 0.62, 0.83, 15]}}, "undoped_seebeck_coefficient_microvolt_per_K": {"300 K": -112, "600 K": -104, "900 K": -100}, "undoped_seebeck_coefficient_with_scattering_by_density_of_states_microvolt_per_K": {"300 K": -90, "600 K": -56, "900 K": -47}, "undoped_seebeck_coefficient_by_axis_microvolt_per_K": {"a": {"300 K": -95, "600 K": -87, "900 K": -84}, "c": {"300 K": null, "600 K": -153, "900 K": -142}}, "undoped_conductivity_over_relaxation_time_1e18_per_ohm_m_s": {"300 K": 0.17, "600 K": 0.71, "900 K": 1.5}, "undoped_conductivity_over_relaxation_time_by_axis_1e18_per_ohm_m_s": {"a": {"300 K": 0.2, "600 K": 0.79, "900 K": 1.6}, "c": {"300 K": null, "600 K": 0.54, "900 K": 1.2}}, "undoped_carriers_of_each_sign_per_cm3": {"300 K": 1.6e+17, "600 K": 1.1e+18, "900 K": 3.4e+18}, "fermi_level_below_the_valence_band_top_eV": {"300 K": [-0.05, 0.02, 0.13, 0.42], "600 K": [-0.14, -0.04, 0.11, 0.41], "900 K": [-0.21, -0.13, 0.07, 0.4]}, "conductivity_mass_in_electron_masses": {"300 K": [0.33, 0.4, 0.82, 1.0], "600 K": [0.59, 0.62, 0.85, 1.0], "900 K": [0.77, 0.78, 0.89, 1.1]}, "seebeck_mass_in_electron_masses": {"300 K": [0.32, 0.33, 0.54, 1.3], "600 K": [0.45, 0.47, 0.64, 1.3], "900 K": [0.62, 0.64, 0.77, 1.2]}, "highest_power_factor_over_relaxation_time_1e10_W_per_m_K2_s": {"300 K": 4.2, "600 K": 14, "900 K": 28}, "doping_at_that_power_factor_per_cm3": {"300 K": 9e+20, "600 K": 1e+21, "900 K": 1e+21}, "seebeck_coefficient_at_that_power_factor_microvolt_per_K": {"300 K": 41, "600 K": 73, "900 K": 103}, "with_a_coefficient_of_at_least_100_microvolt_per_K": {"highest_power_factor_over_relaxation_time_1e10_W_per_m_K2_s": {"300 K": 1.9, "600 K": 11}, "doping_at_that_power_factor_per_cm3": {"300 K": 1e+19, "600 K": 4e+20}, "seebeck_coefficient_at_that_power_factor_microvolt_per_K": {"300 K": 157, "600 K": 101}}, "gap_of_these_bands_eV": 0.06}, "structure": {"cell": {"a": 4.299, "c": 52.852}, "sites": [["Cd", "3a", 0, 0, 0], ["In", "3a", 0, 0, 0.1983], ["In", "3a", 0, 0, 0.3986], ["In", "3a", 0, 0, 0.5978], ["In", "3a", 0, 0, 0.7984], ["As", "3a", 0, 0, 0.049], ["As", "3a", 0, 0, 0.2484], ["As", "3a", 0, 0, 0.4488], ["As", "3a", 0, 0, 0.8486], ["Se", "3a", 0, 0, 0.6474]], "relaxed_in": "r²SCAN+rVV10", "starting_structure": "a calculated one, made by putting other elements into a structure from the Materials Project or the Crystallography Open Database and relaxing it with the learned potential PET-OMat"}, "ground_state": {"method": "r²SCAN+rVV10", "program": "dft", "energy_above_hull_meV_per_atom": 8, "magnetic_order": "none"}, "notes_on_the_results": {"notes": ["The undoped crystal's own electrons and holes change the coefficient by 10 μV/K or more up to 10¹⁸ per cm³ at 300 K, up to 10¹⁹ at 600 K and up to 10²⁰ at 900 K, and the second set's often at heavier doping and lower temperature too. Those values, of which some even have their sign reversed, hang on the gap, and on giving electrons and holes the same relaxation time. r²SCAN usually makes a gap too narrow. HSE06 gives these bands a gap of 0.35 eV.", "The bands have a gap of 0.06 eV, against a gap of 0.16 eV without spin–orbit coupling. A narrow gap or an overlap can change much with the method, and these results with it.", "The sums count the calculated bands' states within 1.2 eV of the band edges, with BoltzTraP2's limit on the Fermi function's argument (fd._FD_XMAX) set to 60. For the second set, our script finds the mean squared velocity at each energy in bins of 0.005 meV, on up to eight randomly shifted k-meshes.", "BoltzTraP2 interpolated the bands from 331 k-points that symmetry leaves distinct, and misses further points near the edges by about 1 meV. The crystal's lattice planes lie up to 17.6 Å apart, so each k-point near a band edge was put on a line of 16 across the zone, at right angles to those planes. As a check, the sums were repeated with lines of half as many, and with a Fourier series that is smoother from one line to the next, and on a coarser mesh of the interpolated bands, each time with other random shifts. That changes the given tables of Seebeck coefficients and conductivities by 5% or less, with a coefficient's size taken as at least 86 μV/K and at most 500. Any that it changes by over 5%, or doesn't give, is null, as is an axis's coefficient wherever its conductivity is. So is any mass or power factor that rests on one, or itself changes by over 10%, or whose best doping isn't settled.", "The highest power factor is sought among the dopings of 10¹⁷ to 10²¹ per cm³ that give the coefficient the carriers' own sign, and leave the Fermi level within 0.5 eV of the gap. At 600 and 900 K it is still rising at one of those limits. At 300 and 600 K its coefficient is under 100 μV/K in size, so the carriers' own conduction of heat would leave a poor thermoelectric.", "The remaining notes are on the crystal's structure and ground state.", "In r²SCAN+rVV10, a gap as narrow as this crystal's is often half the real one, or less."]}, "run_times": {"this_property": ["r²SCAN single point, 2 runs (10 atoms): 9 s (49 k-points) and 22 s (169 k-points) on 4 vCPUs (AMD EPYC).", "r²SCAN single point with band energies, 3 runs (10 atoms, 100 k-points): from 14 s (bands at 8 k-points) to 24 s (bands at 55 k-points) on 4 vCPUs (AMD EPYC), summing to 55 s.", "r²SCAN+SOC single point with band energies, 6 runs (10 atoms, 100 k-points): from 18 s (bands at 3 k-points) to 3.2 min (bands at 142 k-points) on 16 vCPUs, summing to 6.8 min.", "BoltzTraP2, band interpolation and Boltzmann transport, 4 runs (10 atoms, 24 bands): from 45 s to 62 s (both of those: 331 irreducible k-points) on 4 vCPUs (Intel Xeon), summing to 3.6 min.", "Together these used 2.2 vCPU-hours."]}}